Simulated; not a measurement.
{"formula": "Y2(CN2)3", "space_group": "C2/m", "property": "point defect", "of": {"defect": "Hf on Y's site"}, "method": {"name": "HSE06 supercell at one k-point, with the atoms held where r²SCAN left them after a search in PBEsol, and corrected for its size", "program": "VASP 6.6.1, with our DFT code for the band gap and the permittivities, and pydefect 0.10.1 for the correction", "known_error": "Twenty donors' levels were 0.13 eV from measured ones on average, but the eight deeper than 0.1 eV were 0.3 off and the worst 1.2."}, "notes": ["Charges from +1 to −1 were calculated, in a supercell of 66 atoms whose images lie 10.1 Å apart. There, at one mean-value k-point, away from Γ, VASP relaxed nine defect structures with PBEsol, and then, with r²SCAN, the best at each charge that the defect held. A relaxation stops, often at its first step in the second functional, once it is predicted to gain under 4 meV more in the first or 8 meV in the second, and that gain is counted. One that runs out of steps may have up to 50 meV left. The size correction (after Kumagai and Oba) uses a static permittivity of 7.9 to 15.9 by axis.", "Only the nearest neighbours are listed, so longer bonds may be left out.", "The remaining notes are on the crystal's structure and ground state.", "The gap in r²SCAN is typically 20 to 30% too narrow, by our tests."], "caution": "Some of these results are doubtful; see the notes after them.", "structure": {"cell": {"a": 14.299, "b": 3.779, "c": 5.22, "beta": 95.95}, "sites": [["Y", "4i", 0.1342, 0, 0.5704], ["C", "2a", 0, 0, 0], ["C", "4i", 0.3284, 0, 0.9057], ["N", "4i", 0.0118, 0, 0.2354], ["N", "4i", 0.31, 0, 0.6682], ["N", "4i", 0.3434, 0, 0.1377]], "relaxed_in": "r²SCAN", "starting_structure": "a calculated one from the Materials Cloud three-dimensional crystals database, as copied in the data set Massive Atomic Diversity"}, "values": {"host_band_gap_eV": 3.57, "stable_charges": [1, 0, -1], "transition_levels": [{"charges": "+1/0", "above_valence_band_eV": 3.46, "below_conduction_band_eV": 0.11, "kind": "shallow donor"}, {"charges": "0/-1", "above_valence_band_eV": 3.52, "below_conduction_band_eV": 0.05}]}, "ground_state": {"method": "r²SCAN", "program": "our DFT code", "energy_above_hull_meV_per_atom": 0, "magnetic_order": "none"}, "notes_on_the_results": {"notes": ["VASP then ran HSE06 on two of the defect's structures and on the perfect cell, with the atoms held. Those are the states that were stable in r²SCAN or might become so, and the hybrid hasn't tested any other charge. The valence-band top is the perfect cell's highest level, moved by r²SCAN's step from its k-point to the true top, and the gap of 3.6 eV is HSE06's by our DFT code.", "As the Fermi level rises through the gap, the defect's charge goes from +1 to 0, then −1. (+1/0) is shallow: no deeper state of its electron was found, and a hydrogen-like model with a calculated band mass of 0.82 free-electron masses binds it by roughly 0.11 eV. (0/−1) lies 3.52 eV above the valence-band top and 0.05 eV below the conduction-band bottom.", "Counting from the valence-band top, the study from r²SCAN's energies, in the same gap, has (+1/−1) at 3.42 eV.", "At a charge of +1, it has 7 N at 2.19 to 2.37 Å, where Y had 7 N at 2.34 to 2.51 Å. At a charge of −1, it has 6 N at 2.11 to 2.44 Å and 1 C at 2.31 Å, where Y had 7 N at 2.34 to 2.51 Å (of which 1 N is now 2.92 Å away), and lies 0.5 Å off the site.", "Where Hf has a partly filled d or f shell, its levels are less sure, since its structures and spins are r²SCAN's, and a hybrid too can misplace such a shell. At a charge of −1 the extra electrons spread widely from each of the search's usual starting structures that settled in PBEsol, whose conduction band lies too low. So four distorted starting structures were relaxed again at a k-point where that band lies 0.66 eV higher. The lowest structure that kept those electrons localised was relaxed in r²SCAN at the usual k-point, and kept them there too.", "A shallow level's depth isn't the hybrid's own, since the model takes its mass and permittivity from the study in r²SCAN. The level (0/−1) lies so near the conduction-band bottom that the charge −1 may not be stable. HSE06 often makes so wide a gap too narrow, by a few tenths of an eV or, in the widest, by over 2 eV, so levels may lie further from one edge or both than is given, and one just inside the true gap may be missed."]}, "run_times": {"this_property": ["Our DFT code, r²SCAN single point (11 atoms, 72 k-points): 6 s on 4 vCPUs (Intel Xeon).", "Our DFT code, HSE06 single point with band energies (11 atoms, 72 k-points, bands at 3 k-points): 37 s on 16 vCPUs (AMD EPYC).", "Our DFT code, r²SCAN single point with band energies (11 atoms, 162 k-points, bands at 4 k-points): 8 s on 4 vCPUs (AMD EPYC).", "Our DFT code, r²SCAN DFPT Γ-point phonons, permittivity and Born charges with their ground state (11 atoms, 135 k-points, further k-points of its own for the field's response): 19 s on 16 vCPUs (AMD EPYC).", "pydefect, finite-size charge corrections, 16 runs: 2 to 3 s each on 4 vCPUs, summing to 34 s.", "Its runs, timed or not, include those on the perfect crystal, and the semilocal search for the defect's structures."]}}